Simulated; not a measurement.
{"material": "amorphous Sb₂₀Ge₁₅Se₆₅", "nominal_atomic_percent": {"Ge": 15.0, "Sb": 20.0, "Se": 65.0}, "how_its_cells_were_made": "A learned potential (a NEP) cooled 6 melts of about 100 atoms (starting temperature 1200 K) at 0.7 K/ps, under 0.3 GPa, and another, PET-MAD, annealed them. VASP, in r²SCAN+rVV10 without spin, then relaxed each glass's atoms and volume at 0 K. The melts were cooled under a load, which was chosen to bring six trial glasses near their measured densities. So fast a quench leaves more disorder than a real glass has, and the composition may really crystallise or unmix.", "cell": "Number 1 of 6. One cell's values scatter about the glass's.", "atoms_in_the_cell": {"Ge": 15, "Sb": 20, "Se": 65}, "structure": {"method": "A learned potential's quench, last relaxed in r²SCAN+rVV10 by our DFT code.", "cubic_cell_side_angstrom": 14.491, "positions_angstrom": {"Ge": [[11.77, 0.73, 2.92], [0.73, 3.82, 13.15], [5.82, 11.96, 6.04], [9.9, 4.08, 10.95], [8.3, 5.63, 6.08], [8.5, 14.33, 6.9], [7.96, 12.71, 13.93], [6.5, 6.9, 0.4], [6.37, 0.93, 1.18], [11.95, 3.75, 3.52], [1.68, 12.08, 1.36], [1.82, 4.55, 10.29], [14.17, 13.03, 13.09], [13.16, 9.28, 7.86], [0.03, 5.73, 1.77]], "Sb": [[6.3, 1.02, 11.74], [5.64, 11.69, 11.53], [5.04, 0.91, 4.79], [10.64, 11.16, 5.95], [7.38, 2.82, 8.39], [3.46, 7.33, 12.96], [13.26, 12.83, 9.93], [1.72, 2.7, 5.49], [2.24, 8.36, 2.59], [12.9, 12.07, 2.66], [8.96, 9.3, 13.57], [10.96, 8.08, 10.7], [1.8, 8.68, 9.9], [4.87, 9.18, 7.65], [11.32, 1.6, 8.17], [13.56, 7.65, 4.67], [8.19, 8.34, 3.98], [12.06, 5.2, 13.21], [4.88, 4.08, 1.26], [1.41, 1.33, 8.7]], "Se": [[4.88, 1.65, 13.92], [6.14, 4.93, 13.65], [0.34, 0.68, 6.46], [6.6, 0.33, 8.2], [10.13, 2.43, 2.79], [8.49, 0.4, 0.21], [2.94, 1.64, 3.46], [5.42, 13.8, 2.56], [3.9, 13.27, 5.83], [3.54, 5.63, 9.1], [12.0, 5.07, 10.56], [14.28, 7.34, 7.17], [13.27, 11.18, 6.45], [1.53, 4.1, 0.88], [8.43, 7.4, 11.01], [6.3, 4.41, 6.5], [13.82, 9.64, 10.1], [9.78, 1.81, 10.33], [10.31, 4.97, 7.3], [2.63, 13.71, 14.41], [1.07, 12.69, 11.21], [4.73, 7.01, 10.66], [6.83, 2.88, 2.47], [0.39, 7.8, 0.73], [9.23, 1.92, 6.18], [8.78, 7.42, 0.88], [10.73, 8.95, 7.78], [7.84, 12.9, 5.08], [0.66, 5.93, 11.9], [13.4, 0.94, 9.96], [3.66, 2.34, 7.12], [2.33, 9.59, 12.28], [0.74, 5.71, 4.03], [0.69, 9.65, 4.16], [11.99, 12.84, 12.21], [2.71, 10.53, 8.34], [8.94, 5.84, 3.81], [10.41, 13.6, 8.22], [11.83, 13.86, 1.05], [10.2, 10.41, 9.58], [5.06, 9.89, 5.13], [11.85, 13.64, 4.72], [4.48, 13.88, 10.86], [14.3, 11.16, 0.13], [5.34, 6.5, 2.4], [13.1, 2.82, 13.34], [8.35, 5.42, 9.67], [5.67, 12.2, 14.13], [3.35, 10.45, 1.56], [5.47, 3.0, 10.35], [2.4, 2.79, 11.81], [12.15, 4.78, 5.7], [0.69, 13.15, 3.23], [7.83, 7.91, 6.57], [0.6, 0.38, 14.31], [13.68, 2.16, 3.18], [11.47, 8.79, 13.15], [5.59, 8.69, 13.65], [6.48, 11.16, 8.21], [12.14, 5.53, 1.89], [8.22, 12.37, 11.58], [10.62, 9.47, 3.96], [9.33, 11.26, 0.72], [0.45, 3.8, 8.55], [9.62, 4.32, 13.29]]}}, "density": {"method": "The volume that VASP's r²SCAN+rVV10 gave after the learned potential's quench.", "known_error": "It was about 4% under the measured density in 32 chalcogenide glasses and films.", "g_per_cm3": 4.72}, "thermal_conductivity": {"method": "Calculated by the harmonic theory of Allen and Feldman, in r²SCAN+rVV10 without spin, by our plane-wave PAW DFT code. That relaxed the cell's atoms again at its volume, to 0.003 eV/Å, and found its force constants by perturbation theory, at 300 eV and Γ. They were interpolated to 4×4×4 wavevectors, with the long-ranged forces of the Born charges. A mode's diffusivity sums its couplings to the others by the heat flux, and we gave that sum's delta function a Gaussian's standard deviation of 0.37 meV, which is four spacings of the lower half of the modes. The modes have Bose–Einstein statistics, and the structure is frozen at every temperature. Anharmonicity, the long free paths of sound waves, any electrons' heat and a film's interfaces are left out.", "known_error": "It usually reads low, and it failed its check on changes. For about 35 chalcogenide glasses and films at room temperature, it gave a median of about 0.75 of the measured value, and 0.6 to 1.15 for eight in ten. Most bulk selenides read about 0.7, as did Ge₂Sb₂Te₅, the best-measured film, while one laboratory's films and two Te-rich glasses mostly read high. It followed the changes among bulk Ge–Ga–Se glasses, but among like tellurides it did worse than assuming none. Other temperatures are unchecked, and many such glasses soften or crystallise below 600 K.", "cautions": ["Some of these results are doubtful; see the notes after them."], "at_300_k_w_per_m_k": 0.151, "along_x_y_and_z_at_300_k_w_per_m_k": [0.138, 0.164, 0.151], "by_temperature_w_per_m_k": {"100 K": 0.136, "150 K": 0.144, "200 K": 0.148, "250 K": 0.15, "300 K": 0.151, "400 K": 0.152, "500 K": 0.152, "600 K": 0.153}, "notes_on_the_results": {"cautions": ["In this cell, some interpolated modes away from Γ are imaginary, and are left out."]}}, "dielectric_response": {"method": "Perturbation theory in r²SCAN+rVV10 by our DFT code, on one shifted k-point, with the ions' part from the harmonic modes at Γ. One soft mode can dominate that part in a cell.", "known_error": "These weren't checked against measurements, and defect levels in a quenched cell's gap can inflate them. In 99 chalcogenide cells the electronic constant was a median 6% above that of a method in VASP, and the static one 9%.", "electronic_dielectric_constant": 8.09, "static_dielectric_constant": 26.7, "mean_born_charges_e": {"Ge": 2.48, "Sb": 2.93, "Se": -1.48}}, "run_times": ["r²SCAN+rVV10 relaxation, perturbation theory with a field and Allen–Feldman sums in our DFT code (100 atoms): 990 s on 16 vCPUs (AMD EPYC)."]}